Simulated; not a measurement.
{"property": "core-level binding energies and their shifts (XPS)", "surface": "bare Cu(100)", "species": "MoO2Cl2 (dichlorodioxomolybdenum), after a reaction on the surface. It is split into ClMoO2 (bonded to the surface's Cu) and Cl (bonded to the surface's Cu). Within the adsorbate 1 Mo–Cl bond opened.", "structure_from": "r²SCAN+rVV10 in our DFT code relaxed it, after a search with a learned potential. That search was for the whole adsorbate and met this product on the way, so other products may lie lower, and the barrier to it wasn't calculated. In that functional it lies at -2.49 eV from the clean slab and the free adsorbate.", "series": ["Core levels of the products of the adsorption of compounds of Mo on bare Cu(100), changing the ligands", "Core levels of the products of the adsorption of MoO2Cl2 on bare Cu, changing the face"], "slab": "The slab was cut from the bulk crystal, with 4 atomic layers. The lowest 2 are held at the bulk's places. Here its cell has 64 Cu, Mo, 2 O and 2 Cl in all, on 1.01 nm², which makes 0.99 of the added species per nm².", "definition": "A binding energy is the energy that takes one electron out of that atom's core shell, with the other electrons relaxed and the nuclei held, as in the main line of an X-ray photoelectron spectrum (XPS). It counts from the Fermi level. For a shift from a gas, the clean face's work function is added. A shift is this line less the other, so that a positive one is a higher binding energy. Its initial-state part is the change in the depth of the shell's Kohn–Sham level without a hole, and its final-state part is the rest, which is negative where the hole is better screened. Satellites, multiplets and vibrations are left out.", "method": "Plane-wave PAW DFT in VASP 6.6.1, in r²SCAN, RPBE and PBEsol, all on that one structure, with a cutoff of 450 eV, real-space projectors, Gaussian smearing of 0.15 eV, a shifted 4×4 mesh, and the Coulomb kernel cut off across the vacuum. The PAW files are Cu, Mo_sv, O and Cl_GW. Each energy is the difference of two self-consistent total energies, with and without the hole (ΔSCF). The hole is spherical and has no spin, and the rest of the core is frozen. The runs have no spin. The electron goes to the Fermi level. Our own classical correction, for a charge and its mirror image with the calculated dipole, takes out the repulsion of the hole's periodic images. Charges are Bader's, from critic2, and count the hole's own. They're only a rough guide to a shift, since a hole makes its atom's basin swell, and the border between two atoms of one element moves easily. So a species' gain of Bader electrons overstates what the hole draws from the slab, most of all where its atom is bonded to the surface. A bond here is a distance within about 0.4 Å of the sum of two covalent radii.", "scale": "The calculation gives only differences, so each functional is made to match one measured line of each element, which no shift depends on: Mo 3d5/2 at 227.9 eV from the Fermi level in molybdenum (as given by the X-Ray Data Booklet); Cl 2p3/2 at 207.39 eV in HCl gas (as given by Beach, 1985); O 1s at 539.9 eV in H2O gas (as given by Ozaki et al., 2016); Cu 2p3/2 at 932.7 eV from the Fermi level in copper (as given by the X-Ray Data Booklet).", "known_errors": "Our lab check was on faces of metals, clean and with atoms or small molecules. r²SCAN missed 19 measured shifts of the substrate's own top atoms by 0.07 eV on average, or 20% of their mean size (RPBE by 0.06 eV and PBEsol by 0.06 eV), and by 0.1 at most, and had the right sign in 15 of the 15 of 0.2 eV or more. It missed 34 binding energies by 0.20 eV on average, or 0.05% (RPBE by 0.26 eV and PBEsol by 0.27 eV), and by 0.7 at most. In a change of those from one species or surface to another it missed by 0.29 eV, or 23% of the changes' mean size. That met our own marks. It had no case like this one, with such a species on this sort of substrate, so these values' errors may be larger. A transition metal's own line in a compound is less sure: r²SCAN missed 6 measured shifts of Ti, Cr, Fe and Co between gases by 0.45 eV on average, or 18% (HSE06 by 0.30 eV). The scale of Mo is set in a metallic crystal, and carries over to other materials less well. On such scales r²SCAN's binding energies of gases were off from measurements by -0.1 to +0.1 eV for Sn, -1.2 to -0.3 eV for Ti, -1.1 to -0.3 eV for Cr, +0.3 to +0.4 eV for Fe and +0.2 to +0.9 eV for Co (at most 0.3%), and no other element was tested. A distance between such a line and another element's has that error too, and shifts between like compounds should be surer. On the molecules by which we chose the PAW files, r²SCAN's shifts differed on average from those of all-electron PySCF, whose whole core relaxes, by 0.17 eV for Mo (3%; 4 molecules; 0.04 eV in the final-state part alone), 0.09 eV for Cl (3%; 7 molecules; 0.03 eV in the final-state part alone), 0.03 eV for O (2%; 8 molecules; 0.05 eV in the final-state part alone) and 0.09 eV for Cu (16%; 3 molecules; 0.10 eV in the final-state part alone). In tests on Al, Cu or Ru, a line moved by 0.02 eV on average and 0.07 at most with the holes twice as far apart, at the same coverage (6 holes, in PBEsol); by 0.01 eV on average and 0.02 at most with a finer k-mesh (6 holes, in PBEsol); by 0.04 eV on average and 0.14 at most with a cutoff of 600 eV and exact projectors (6 holes, in r²SCAN). At the top of a tall species the holes' distance moved one by 0.11 eV. No thicker slab of a metal was tested. No shift of a surface species from a free molecule was checked against measurements, and such a one also has the error of the face's vacuum level. The lines are for this coverage, and include the field of the species in the other cells. In three PBEsol tests outside metals, a quarter of the coverage moved a line by 0.14 to 0.37 eV, or 14 to 27% of the species' change to the vacuum level. A line also depends on its structure: bonds 0.02 Å shorter moved one molecule's Hf 4f by 0.22 eV.", "substrate": {"about": "Its own lines are of a hole in a supercell of 64 atoms of the bulk crystal, at the slab's calculated lattice. The scales' crystals have lattices of their own, so even a pure metal's line can differ a little from the one that sets its scale.", "binding_energy_eV": {"Cu 2p3/2": {"r²SCAN": 932.8, "RPBE": 932.81, "PBEsol": 932.81}}, "clean_face's_work_function_eV": {"r²SCAN": 4.59, "RPBE": 4.37, "PBEsol": 4.68}, "work_function_with_the_species_in_r²SCAN_eV": 4.97}, "lines": [{"line": "Mo 3d5/2", "atom": "Mo1", "which_is": "Mo in ClMoO2, bonded to 2 O and Cl, and to Cu of the surface", "atoms_like_it_with_itself": 1, "bond_lengths_ang": {"O": [1.74, 1.79], "Cl": [2.26], "surface Cu": [2.44]}, "height_over_the_clean_face's_outermost_heavy_atom_ang": 2.0, "binding_energy_eV": {"r²SCAN": 229.35, "RPBE": 229.2, "PBEsol": 229.2}, "shifts": [{"from": "free MoO2Cl2's Mo bonded to 2 O and 2 Cl", "eV": {"r²SCAN": -5.68, "RPBE": -5.58, "PBEsol": -5.26}, "initial-state_part_in_r²SCAN_eV": -1.58, "final-state_part_in_r²SCAN_eV": -4.1}], "in_r²SCAN": {"bader_charge_without_and_with_the_hole_e": [1.82, 1.38], "species'_gain_of_bader_electrons_with_the_hole": 1.21, "correction_for_the_hole's_images_already_included_eV": 0.0}}, {"line": "Cl 2p3/2", "atom": "Cl2", "which_is": "Cl, bonded to 4 Cu of the surface", "atoms_like_it_with_itself": 1, "bond_lengths_ang": {"surface Cu": [2.41, 2.45, 2.45, 2.45]}, "height_over_the_clean_face's_outermost_heavy_atom_ang": 1.7, "binding_energy_eV": {"r²SCAN": 198.72, "RPBE": 198.76, "PBEsol": 198.77}, "shifts": [{"from": "free MoO2Cl2's Cl bonded to Mo", "eV": {"r²SCAN": -3.24, "RPBE": -3.29, "PBEsol": -3.11}, "initial-state_part_in_r²SCAN_eV": -0.36, "final-state_part_in_r²SCAN_eV": -2.88}], "in_r²SCAN": {"bader_charge_without_and_with_the_hole_e": [-0.55, -0.04], "species'_gain_of_bader_electrons_with_the_hole": 0.57, "correction_for_the_hole's_images_already_included_eV": -0.01}}, {"line": "O 1s", "atom": "O3", "which_is": "O in ClMoO2, bonded to Mo, and to 2 Cu of the surface", "atoms_like_it_with_itself": 1, "bond_lengths_ang": {"Mo": [1.79], "surface Cu": [2.06, 2.1]}, "height_over_the_clean_face's_outermost_heavy_atom_ang": 1.7, "binding_energy_eV": {"r²SCAN": 530.35, "RPBE": 530.39, "PBEsol": 530.59}, "shifts": [{"from": "free MoO2Cl2's O bonded to Mo", "eV": {"r²SCAN": -3.46, "RPBE": -3.48, "PBEsol": -3.19}, "initial-state_part_in_r²SCAN_eV": -0.33, "final-state_part_in_r²SCAN_eV": -3.13}], "in_r²SCAN": {"bader_charge_without_and_with_the_hole_e": [-0.97, -0.7], "species'_gain_of_bader_electrons_with_the_hole": 0.87, "correction_for_the_hole's_images_already_included_eV": 0.0}}, {"line": "O 1s", "atom": "O4", "which_is": "O in ClMoO2, bonded to Mo, and to Cu of the surface", "atoms_like_it_with_itself": 1, "bond_lengths_ang": {"Mo": [1.74], "surface Cu": [2.0]}, "height_over_the_clean_face's_outermost_heavy_atom_ang": 2.1, "binding_energy_eV": {"r²SCAN": 530.23, "RPBE": 530.26, "PBEsol": 530.43}, "shifts": [{"from": "free MoO2Cl2's O bonded to Mo", "eV": {"r²SCAN": -3.58, "RPBE": -3.62, "PBEsol": -3.35}, "initial-state_part_in_r²SCAN_eV": -0.49, "final-state_part_in_r²SCAN_eV": -3.09}], "in_r²SCAN": {"bader_charge_without_and_with_the_hole_e": [-0.89, -0.65], "species'_gain_of_bader_electrons_with_the_hole": 0.89, "correction_for_the_hole's_images_already_included_eV": 0.0}}, {"line": "Cl 2p3/2", "atom": "Cl5", "which_is": "Cl in ClMoO2, bonded to Mo", "atoms_like_it_with_itself": 1, "bond_lengths_ang": {"Mo": [2.26]}, "height_over_the_clean_face's_outermost_heavy_atom_ang": 3.7, "binding_energy_eV": {"r²SCAN": 198.59, "RPBE": 198.65, "PBEsol": 198.64}, "shifts": [{"from": "free MoO2Cl2's Cl bonded to Mo", "eV": {"r²SCAN": -3.37, "RPBE": -3.41, "PBEsol": -3.25}, "initial-state_part_in_r²SCAN_eV": -0.86, "final-state_part_in_r²SCAN_eV": -2.51}], "in_r²SCAN": {"bader_charge_without_and_with_the_hole_e": [-0.52, 0.02], "species'_gain_of_bader_electrons_with_the_hole": 0.8, "correction_for_the_hole's_images_already_included_eV": -0.07}}, {"line": "Cu 2p3/2", "atom": "Cu6", "which_is": "surface Cu bonded to 8 Cu, and to O of the species", "atoms_like_it_with_itself": 3, "bond_lengths_ang": {"Cu": "2.47 to 2.59", "species O": [2.06]}, "height_over_the_clean_face's_outermost_heavy_atom_ang": 0.1, "binding_energy_eV": {"r²SCAN": 932.57, "RPBE": 932.57, "PBEsol": 932.58}, "shifts": [{"from": "the substrate's own line", "eV": {"r²SCAN": -0.24, "RPBE": -0.24, "PBEsol": -0.24}, "initial-state_part_in_r²SCAN_eV": -0.3, "final-state_part_in_r²SCAN_eV": 0.06}], "in_r²SCAN": {"bader_charge_without_and_with_the_hole_e": [0.15, 0.64], "range_of_the_like_atoms'_initial-state_shifts_from_this_one_eV": [-0.24, 0.15], "correction_for_the_hole's_images_already_included_eV": 0.0}}, {"line": "Cu 2p3/2", "atom": "Cu7", "which_is": "surface Cu bonded to 8 Cu, and to Mo of the species", "atoms_like_it_with_itself": 1, "bond_lengths_ang": {"Cu": "2.44 to 2.65", "species Mo": [2.44]}, "height_over_the_clean_face's_outermost_heavy_atom_ang": 0.0, "binding_energy_eV": {"r²SCAN": 932.89, "RPBE": 932.89, "PBEsol": 932.89}, "shifts": [{"from": "the substrate's own line", "eV": {"r²SCAN": 0.09, "RPBE": 0.08, "PBEsol": 0.08}, "initial-state_part_in_r²SCAN_eV": 0.3, "final-state_part_in_r²SCAN_eV": -0.21}], "in_r²SCAN": {"bader_charge_without_and_with_the_hole_e": [-0.17, 0.31], "correction_for_the_hole's_images_already_included_eV": 0.0}}, {"line": "Cu 2p3/2", "atom": "Cu8", "which_is": "surface Cu bonded to 8 Cu, and to Cl of the species", "atoms_like_it_with_itself": 4, "bond_lengths_ang": {"Cu": "2.45 to 2.61", "species Cl": [2.45]}, "height_over_the_clean_face's_outermost_heavy_atom_ang": 0.0, "binding_energy_eV": {"r²SCAN": 932.55, "RPBE": 932.54, "PBEsol": 932.54}, "shifts": [{"from": "the substrate's own line", "eV": {"r²SCAN": -0.25, "RPBE": -0.27, "PBEsol": -0.27}, "initial-state_part_in_r²SCAN_eV": -0.6, "final-state_part_in_r²SCAN_eV": 0.35}], "in_r²SCAN": {"bader_charge_without_and_with_the_hole_e": [0.14, 0.62], "correction_for_the_hole's_images_already_included_eV": 0.0}}], "agreement_of_the_functionals": {"shifts_whose_sign_they_agree_on": 7, "shifts_whose_sign_they_disagree_on": 0, "other_shifts_within_0.1_eV_of_zero_in_one_or_more": 1, "their_mean_span": "0.17 eV, or 7% of the shifts' mean size"}, "clean_face's_top_atoms'_binding_energies_in_r²SCAN_eV": ["Cu bonded to 8 Cu, 0.0 Å deep: 932.43", "Cu bonded to 12 Cu, 1.7 Å deep: 932.76"], "structure": {"about": "In Å, with z along the outward normal. The atoms with lines are numbered, and the rest of the species and the slab's nearest atoms follow.", "cell_ang": [[10.07, 0.0, 0.0], [0.0, 10.07, 0.0], [0.0, 0.0, 19.0]], "atoms": ["Mo1 0.00 0.00 0.00", "Cl2 5.43 0.29 -0.34", "O3 1.74 0.25 -0.31", "O4 -0.85 1.52 0.07", "Cl5 -0.53 -1.47 1.63", "Cu6 1.70 -1.01 -1.95", "Cu7 -0.85 -1.01 -2.05", "Cu8 4.18 1.61 -1.98", "Cu -0.92 1.63 -1.92", "Cu 1.68 1.59 -1.93", "Cu 4.21 -1.00 -1.98", "Cu -2.12 -2.20 -3.76", "Cu 2.92 2.79 -3.73", "Cu -0.84 -3.46 -2.02", "Cu 6.67 1.61 -1.98", "Cu 6.76 -0.99 -1.96", "Cu 0.43 -2.21 -3.78", "Cu 2.94 -2.19 -3.73", "Cu 1.67 -3.49 -2.03", "Cu 4.18 4.10 -2.04", "Cu -2.11 0.32 -3.75", "Cu 0.41 0.32 -3.74", "Cu 5.44 2.82 -3.77", "Cu 2.94 0.30 -3.74", "Cu 5.45 0.30 -3.79", "Cu -0.86 -5.94 -2.03", "Cu -0.85 -0.95 -5.55", "Cu 4.19 -3.49 -2.03", "Cu -3.36 -3.48 -2.03", "Cu 1.67 4.09 -2.03", "Cu -3.37 -5.97 -2.04", "Cu 4.19 1.56 -5.55"]}, "run_times": ["the ground state of a slab in VASP, in PBEsol and then RPBE and then r²SCAN (69 atoms): 1,621 s on 16 vCPUs (AMD EPYC).", "a core hole of a slab in VASP, in PBEsol and then RPBE and then r²SCAN, 8 runs (69 atoms): 1,575 to 2,883 s each on 16 vCPUs (AMD EPYC, Intel Xeon)."]}